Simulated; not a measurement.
{"formula": "Ce2(CN2)NBr", "space_group": "Cmmm", "property": "effective masses", "method": {"name": "r²SCAN without spin–orbit coupling or phonons, as the bare bands' conductivity masses, averaged over each edge's carriers at 300 K", "program": "The DFT code and BoltzTraP2 26.3.1", "known_error": "We have no test on magnets or on bands as narrow as its holes', whose masses depend strongly on the functional, and whose real carriers often hop as small polarons."}, "notes": ["A carrier's mass is the harmonic mean over directions.", "The distance to the next band is the least at one k-point, among the states within 0.1 eV of the edge.", "The masses are averaged over magnetic domains.", "A density-of-states mass is that of one band with both spins which would hold as many carriers.", "The moments are held in their order, which a real crystal may have lost at 300 K. Another order, even of nearly the same energy, can halve or double a heavy mass.", "Coordinates of k are in the reciprocal axes of the conventional cell.", "The remaining notes are on the crystal's structure and ground state.", "r²SCAN leaves the 4f electron of trivalent Ce at the Fermi level, which can make an insulator a metal. A partly filled 4f shell has several states in r²SCAN, and a calculation can end in one that is up to 0.1 eV per atom above the lowest.", "Beside the open 4f shell of trivalent Ce, Eu or Yb, the gap in r²SCAN usually opens at the 4f levels, and was 4 to 8 times too narrow in our tests on five oxides.", "r²SCAN can choose the wrong magnetic order, or give one to a crystal that really has none."], "caution": "Some of these results are doubtful; see the notes after them.", "structure": {"cell": {"a": 9.537, "b": 13.534, "c": 3.915}, "sites": [["Ce", "4g", 0.2158, 0, 0], ["Ce", "4j", 0, 0.3661, 0.5], ["C", "4e", 0.25, 0.25, 0], ["N", "4h", 0.346, 0, 0.5], ["N", "8p", 0.1736, 0.323, 0], ["Br", "4j", 0, 0.1266, 0.5]], "relaxed_in": "r²SCAN", "starting_structure": "a guess, made by putting other elements into a structure that a learned potential had relaxed, and scaling its cell"}, "values": {"electron_mass_mₑ": 1.2, "electron_masses_by_direction_mₑ": {"along b": 0.92, "along c": 1.2, "along a": 1.5}, "electron_density_of_states_mass_mₑ": 0.7, "effective_density_of_conduction_states_at_300_K_per_cm3": 1.5e+19, "conduction_bottom_at": "zone-boundary point k = (0, 1, 0)", "distance_to_the_next_conduction_band_of_its_spin_eV": 0.3, "distance_to_the_conduction_bottom_of_the_other_spin_eV": 0.26, "hole_mass_mₑ": 13, "hole_masses_by_direction_mₑ": {"along b": 7.7, "along c": 17, "along a": 23}, "hole_density_of_states_mass_mₑ": 5.3, "effective_density_of_valence_states_at_300_K_per_cm3": 3.1e+20, "valence_top_at": "zone-boundary point k = (0, 1, 0)", "distance_to_the_next_valence_band_of_its_spin_eV": 0.01, "distance_to_the_valence_top_of_the_other_spin_eV": 1.91}, "ground_state": {"method": "r²SCAN", "program": "dft", "energy_above_hull_meV_per_atom": 0, "magnetic_order": "ferromagnetic", "kind_of_order_is_decided_in_this_method": false}, "notes_on_the_results": {"notes": ["HSE06 puts the valence top at zone-boundary point k = (0, 0, 0.5), so the holes' masses may differ from these.", "The gap of these bands, 0.20 eV, is well under HSE06's, 1.95, so their edges may be other states than the real ones, or have other shapes.", "The conduction band may be cerium's 4f, which r²SCAN misplaces.", "The remaining notes are on the crystal's structure and ground state.", "The magnetic order is undecided, since an order that lay near or below parallel spins in rougher runs has no final run on this structure.", "A distortion to a lower symmetry shifts atoms by up to 0.03 Å, which is averaged out in the structure that is given."]}, "run_times": {"this_property": ["r²SCAN single point with band energies, 5 runs (14 atoms, 160 k-points, spin-polarised): from 63 s (bands at 275 k-points) to 87 s (bands at 136 k-points) on 16 vCPUs (Intel Xeon), summing to 6.5 min.", "BoltzTraP2, band interpolation and Boltzmann transport (14 atoms, 10 bands, 509 irreducible k-points): 11 s on 4 vCPUs (Intel Xeon).", "Together these used 1.8 vCPU-hours."]}}